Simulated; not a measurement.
{"series": "Ions by the loss of vinyl from MH(vinyl)2, in the gas", "what_changes": "the central atom, M", "about": "These values are gathered from the members' own records, and the series may have further members that aren't given here. A pair of members is compared in the methods that have both. The methods disagree on it if two put it in opposite orders, each by more than any stated margin, and it's otherwise too close to tell if one is within that margin. Signs are counted likewise. A percentage is null where the mean size is within the margin. Agreement between methods doesn't show that they're right.", "quantities": [{"quantity": "the threshold at 0 K of dissociative attachment, with the electron on what is lost, in eV", "methods_and_checks": ["A threshold is the least energy that an electron has to bring for the parts at rest, with no barrier or resonance calculated, and a negative one means that the step gives out energy. Single points in PySCF, in a triple-zeta basis with diffuse functions (quadruple zeta for CCSD(T)), on ωB97X-D3(BJ) structures, with a shared spin–orbit shift and, unless the value is vertical, zero-point energy. A member may never have been made. Each ion has the lowest form that any start reached. Other isomers weren't searched for, and may lie lower. Thresholds of attachment aren't checked against measurements."], "members": [{"member": "e⁻ + ScH(vinyl)2 → ScH(vinyl) + C2H3⁻", "note": "ScH(vinyl)2 has 2 further Sc–C contacts at a bonding distance (2.46 Å) and 2 further Sc–H contacts at a bonding distance (2.19 Å). ScH(vinyl) has 1 further Sc–C contact at a bonding distance (2.50 Å) and 1 further Sc–H contact at a bonding distance (2.24 Å).", "ωB97M-V": 2.87, "PBE0-D3(BJ)": 2.94, "r²SCAN-D4": 2.98, "B2GP-PLYP-D3(BJ)": 3.01, "CCSD(T)": 3.05}, {"member": "e⁻ + YH(vinyl)2 → YH(vinyl) + C2H3⁻", "note": "YH(vinyl)2 has 2 further Y–C contacts at a bonding distance (2.62 Å) and 2 further Y–H contacts at a bonding distance (2.32, 2.33 Å). YH(vinyl) has 1 further Y–C contact at a bonding distance (2.62 Å) and 1 further Y–H contact at a bonding distance (2.34 Å).", "ωB97M-V": 2.93, "PBE0-D3(BJ)": 2.88, "r²SCAN-D4": 2.85, "B2GP-PLYP-D3(BJ)": 2.96, "CCSD(T)": 2.91}, {"member": "e⁻ + LaH(vinyl)2 → LaH(vinyl) + C2H3⁻", "note": "LaH(vinyl)2 has 2 further La–C contacts at a bonding distance (2.77 Å) and 2 further La–H contacts at a bonding distance (2.44 Å). LaH(vinyl) has 1 further La–C contact at a bonding distance (2.75 Å) and 1 further La–H contact at a bonding distance (2.43 Å).", "ωB97M-V": 2.79, "PBE0-D3(BJ)": 2.72, "r²SCAN-D4": 2.65, "B2GP-PLYP-D3(BJ)": 2.8, "CCSD(T)": 2.7}], "agreement": {"margin": 0.05, "all methods": {"on_each_member's_sign": {"agree": 3, "disagree": 0}, "on_each_pair's_order": {"agree": 2, "disagree": 1}}, "PBE0-D3(BJ) against ωB97M-V": {"on_each_member's_sign": {"agree": 3, "disagree": 0}, "on_each_pair's_order": {"agree": 2, "disagree": 1}, "mean_difference": -0.0167, "mean_absolute_difference_as_percent_of_the_mean_size": 2.2, "mean_absolute_difference_in_changes_between_members_as_percent_of_their_mean_size": 100.0}, "r²SCAN-D4 against ωB97M-V": {"on_each_member's_sign": {"agree": 3, "disagree": 0}, "on_each_pair's_order": {"agree": 2, "disagree": 1}, "mean_difference": -0.0367, "mean_absolute_difference_as_percent_of_the_mean_size": 3.8, "mean_absolute_difference_in_changes_between_members_as_percent_of_their_mean_size": 178.6}, "B2GP-PLYP-D3(BJ) against ωB97M-V": {"on_each_member's_sign": {"agree": 3, "disagree": 0}, "on_each_pair's_order": {"agree": 2, "disagree": 0, "too_close_to_tell": 1}, "mean_difference": 0.06, "mean_absolute_difference_as_percent_of_the_mean_size": 2.1, "mean_absolute_difference_in_changes_between_members_as_percent_of_their_mean_size": 92.9}, "CCSD(T) against ωB97M-V": {"on_each_member's_sign": {"agree": 3, "disagree": 0}, "on_each_pair's_order": {"agree": 2, "disagree": 1}, "mean_difference": 0.0233, "mean_absolute_difference_as_percent_of_the_mean_size": 3.4, "mean_absolute_difference_in_changes_between_members_as_percent_of_their_mean_size": 192.9}}}, {"quantity": "the threshold at 0 K of dissociative ionisation, in eV", "methods_and_checks": ["A threshold is the least energy that an electron has to bring for the parts at rest, with no barrier or resonance calculated, and a negative one means that the step gives out energy. Single points in PySCF, in a triple-zeta basis with diffuse functions (quadruple zeta for CCSD(T)), on ωB97X-D3(BJ) structures, with a shared spin–orbit shift and, unless the value is vertical, zero-point energy. A member may never have been made. Each ion has the lowest form that any start reached. Other isomers weren't searched for, and may lie lower. The check that follows covers only the members that are marked as within it. On 16 measured thresholds of dissociative ionisation (of halomethanes, three hydrides and three carbonyls), ωB97M-V is off by a mean of 0.25 eV (2.1%), which passes the limit of 3% that was set beforehand, as do its trends."], "members": [{"member": "e⁻ + ScH(vinyl)2 → ScH(vinyl)⁺ + C2H3 + 2 e⁻", "note": "ScH(vinyl)2 has 2 further Sc–C contacts at a bonding distance (2.46 Å) and 2 further Sc–H contacts at a bonding distance (2.19 Å).", "ωB97M-V": 9.62, "PBE0-D3(BJ)": 9.5, "r²SCAN-D4": 9.41, "B2GP-PLYP-D3(BJ)": 9.7, "CCSD(T)": 9.82}, {"member": "e⁻ + YH(vinyl)2 → YH(vinyl)⁺ + C2H3 + 2 e⁻", "note": "YH(vinyl)2 has 2 further Y–C contacts at a bonding distance (2.62 Å) and 2 further Y–H contacts at a bonding distance (2.32, 2.33 Å).", "ωB97M-V": 9.26, "PBE0-D3(BJ)": 9.09, "r²SCAN-D4": 9.0, "B2GP-PLYP-D3(BJ)": 9.26, "CCSD(T)": 9.3}, {"member": "e⁻ + LaH(vinyl)2 → LaH(vinyl)⁺ + C2H3 + 2 e⁻", "note": "LaH(vinyl)2 has 2 further La–C contacts at a bonding distance (2.77 Å) and 2 further La–H contacts at a bonding distance (2.44 Å).", "ωB97M-V": 8.59, "PBE0-D3(BJ)": 8.46, "r²SCAN-D4": 8.36, "B2GP-PLYP-D3(BJ)": 8.6, "CCSD(T)": 8.56}], "agreement": {"margin": 0.05, "all methods": {"on_each_member's_sign": {"agree": 3, "disagree": 0}, "on_each_pair's_order": {"agree": 3, "disagree": 0}}, "PBE0-D3(BJ) against ωB97M-V": {"on_each_member's_sign": {"agree": 3, "disagree": 0}, "on_each_pair's_order": {"agree": 3, "disagree": 0}, "mean_difference": -0.14, "mean_absolute_difference_as_percent_of_the_mean_size": 1.5, "mean_absolute_difference_in_changes_between_members_as_percent_of_their_mean_size": 4.9}, "r²SCAN-D4 against ωB97M-V": {"on_each_member's_sign": {"agree": 3, "disagree": 0}, "on_each_pair's_order": {"agree": 3, "disagree": 0}, "mean_difference": -0.233, "mean_absolute_difference_as_percent_of_the_mean_size": 2.5, "mean_absolute_difference_in_changes_between_members_as_percent_of_their_mean_size": 4.9}, "B2GP-PLYP-D3(BJ) against ωB97M-V": {"on_each_member's_sign": {"agree": 3, "disagree": 0}, "on_each_pair's_order": {"agree": 3, "disagree": 0}, "mean_difference": 0.03, "mean_absolute_difference_as_percent_of_the_mean_size": 0.3, "mean_absolute_difference_in_changes_between_members_as_percent_of_their_mean_size": 7.8}, "CCSD(T) against ωB97M-V": {"on_each_member's_sign": {"agree": 3, "disagree": 0}, "on_each_pair's_order": {"agree": 3, "disagree": 0}, "mean_difference": 0.07, "mean_absolute_difference_as_percent_of_the_mean_size": 1.0, "mean_absolute_difference_in_changes_between_members_as_percent_of_their_mean_size": 22.3}}}, {"quantity": "the threshold at 0 K of dissociative attachment, with the electron on what remains, in eV", "methods_and_checks": ["A threshold is the least energy that an electron has to bring for the parts at rest, with no barrier or resonance calculated, and a negative one means that the step gives out energy. Single points in PySCF, in a triple-zeta basis with diffuse functions (quadruple zeta for CCSD(T)), on ωB97X-D3(BJ) structures, with a shared spin–orbit shift and, unless the value is vertical, zero-point energy. A member may never have been made. Each ion has the lowest form that any start reached. Other isomers weren't searched for, and may lie lower. Thresholds of attachment aren't checked against measurements."], "members": [{"member": "e⁻ + ScH(vinyl)2 → ScH(vinyl)⁻ + C2H3", "note": "ScH(vinyl)2 has 2 further Sc–C contacts at a bonding distance (2.46 Å) and 2 further Sc–H contacts at a bonding distance (2.19 Å). In ωB97M-V, ScH(vinyl)⁻ is a mixture of spins (⟨S²⟩ is 0.27, against 0.00 for a pure singlet), and no energy is corrected for that.", "ωB97M-V": 3.03, "PBE0-D3(BJ)": 2.85, "r²SCAN-D4": 2.78, "B2GP-PLYP-D3(BJ)": 3.13, "CCSD(T)": 3.04}, {"member": "e⁻ + YH(vinyl)2 → YH(vinyl)⁻ + C2H3", "note": "YH(vinyl)2 has 2 further Y–C contacts at a bonding distance (2.62 Å) and 2 further Y–H contacts at a bonding distance (2.32, 2.33 Å).", "ωB97M-V": 2.91, "PBE0-D3(BJ)": 2.75, "r²SCAN-D4": 2.64, "B2GP-PLYP-D3(BJ)": 2.8, "CCSD(T)": 2.62}, {"member": "e⁻ + LaH(vinyl)2 → LaH(vinyl)⁻ + C2H3", "note": "LaH(vinyl)2 has 2 further La–C contacts at a bonding distance (2.77 Å) and 2 further La–H contacts at a bonding distance (2.44 Å). In the reference determinant of CCSD(T), LaH(vinyl)⁻ is a mixture of spins (⟨S²⟩ is 0.47, against 0.00 for a pure singlet), which makes CCSD(T) less sure.", "ωB97M-V": 2.83, "PBE0-D3(BJ)": 2.68, "r²SCAN-D4": 2.47, "B2GP-PLYP-D3(BJ)": 2.74, "CCSD(T)": 2.54}], "agreement": {"margin": 0.05, "all methods": {"on_each_member's_sign": {"agree": 3, "disagree": 0}, "on_each_pair's_order": {"agree": 3, "disagree": 0}}, "PBE0-D3(BJ) against ωB97M-V": {"on_each_member's_sign": {"agree": 3, "disagree": 0}, "on_each_pair's_order": {"agree": 3, "disagree": 0}, "mean_difference": -0.163, "mean_absolute_difference_as_percent_of_the_mean_size": 5.6, "mean_absolute_difference_in_changes_between_members_as_percent_of_their_mean_size": 15.0}, "r²SCAN-D4 against ωB97M-V": {"on_each_member's_sign": {"agree": 3, "disagree": 0}, "on_each_pair's_order": {"agree": 3, "disagree": 0}, "mean_difference": -0.293, "mean_absolute_difference_as_percent_of_the_mean_size": 10.0, "mean_absolute_difference_in_changes_between_members_as_percent_of_their_mean_size": 55.0}, "B2GP-PLYP-D3(BJ) against ωB97M-V": {"on_each_member's_sign": {"agree": 3, "disagree": 0}, "on_each_pair's_order": {"agree": 3, "disagree": 0}, "mean_difference": -0.0333, "mean_absolute_difference_as_percent_of_the_mean_size": 3.4, "mean_absolute_difference_in_changes_between_members_as_percent_of_their_mean_size": 105.0}, "CCSD(T) against ωB97M-V": {"on_each_member's_sign": {"agree": 3, "disagree": 0}, "on_each_pair's_order": {"agree": 3, "disagree": 0}, "mean_difference": -0.19, "mean_absolute_difference_as_percent_of_the_mean_size": 6.7, "mean_absolute_difference_in_changes_between_members_as_percent_of_their_mean_size": 150.0}}}]}